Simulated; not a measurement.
{"formula": "CsGdCdSe3", "space_group": "Cmcm", "property": "relaxed structure and ground state", "method": {"name": "PBE", "program": "dft", "in_general": "The crystal is relaxed with density functional theory in a plane-wave PAW code, using PBE, a GGA functional, with spin. DFT starts from a learned potential's guess (PET-MAD or PET-OMat) where that lies near the starting structure, and from the starting structure too where the guess goes far. A few collinear magnetic orders are tried wherever a moment survives, and the relaxation keeps the starting symmetry unless such an order lowers it. All this is at 0 K, for perfectly ordered crystals, without zero-point energy, spin–orbit coupling, a Hubbard U or long-range dispersion forces."}, "values": {"volume_Å3_per_atom": 33.38, "density_g_per_cm3": 5.3, "formation_energy_eV_per_atom": -1.388, "band_gap_eV": 1.43, "least_direct_gap_eV": 1.43, "magnetic_order": "antiferromagnetic", "net_spin_moment_μB_per_formula_unit": 0.0, "largest_atomic_spin_moment_μB": 6.89}, "structure": {"cell": {"a": 4.343, "b": 16.337, "c": 11.289}, "sites": [["Cs", "4c", 0, 0.2559, 0.25], ["Gd", "4a", 0, 0, 0], ["Cd", "4c", 0, 0.5383, 0.25], ["Se", "4c", 0, 0.9394, 0.25], ["Se", "8f", 0, 0.3828, 0.5479]], "relaxed_in": "PBE", "starting_structure": "a measured one from the Crystallography Open Database", "before_relaxation": {"space_group": "Cmcm", "cell": {"a": 4.278, "b": 15.832, "c": 11.155}, "sites": [["Cs", "4c", 0, 0.2577, 0.25], ["Gd", "4a", 0, 0, 0], ["Cd", "4c", 0, 0.5417, 0.25], ["Se", "4c", 0, 0.9404, 0.25], ["Se", "8f", 0, 0.3786, 0.5471]]}}, "measured": ["Measured at 153 K: a = 4.278 Å, b = 15.832 Å and c = 11.155 Å (Mitchell et al., Inorganic Chemistry, 2003; COD 4313792). The relaxed volume is 6.0% larger. In the measured cell, the relaxed fractional coordinates put every atom within 0.07 Å of its measured place."], "notes_on_the_results": {"notes": ["Relaxed CsGdCdSe₃: space group Cmcm, 12 atoms in the primitive cell, 33.38 Å³ per atom, 5.30 g/cm³", "Neighbours: Cs has 8 Se (2 at 3.70, 4 at 3.88 and 2 at 3.95 Å). Gd has 6 Se (4 at 2.94 and 2 at 2.99 Å) [GdSe₆ octahedron, angles 85 to 95°]. Cd has 4 Se (2 at 2.62 and 2 at 2.71 Å) [CdSe₄ tetrahedron, angles 107 to 121°]. Se1 has 2 Cd at 2.71 Å (107° apart), 2 Gd at 2.99 Å and 2 Cs at 3.70 Å. Se2 has 1 Cd at 2.62 Å, 2 Gd at 2.94 Å and 3 Cs (2 at 3.88 and 1 at 3.95 Å). The shortest Gd–Cd distance is 3.62 Å.", "Formation energy: −1.388 eV per atom, from bcc Cs (space group Im-3m), hcp Gd (space group P6_3/mmc, antiferromagnetic in PBE, unlike the real metal), hcp Cd (space group P6_3/mmc) and trigonal Se (space group P3_121).", "Magnetism: antiferromagnetic, with no net moment. Spins are opposed in all of the Gd–Gd pairs at 4.34 Å and in all at 5.64 Å. The spins form alternating (112) layers, 3.4 Å apart. The pairs that Se bridges at over 140° are Gd–Se–Gd at 5.64 Å (141°), all opposed. The moments within atomic spheres, whose radii are about 0.4 of each atom's shortest bond and so grow with it, are Gd ±6.89 μB.", "This is the lowest state found from nine collinear starts. On the structure relaxed from parallel spins, rougher runs with fewer k-points give the states these energies in meV per Gd, by the share of Gd–Gd pairs that are opposed: this order (all at 4.34 Å, all at 5.64 Å and half at 8.45 Å), −4.6; all at 4.34 Å, half at 5.64 Å and half at 8.45 Å, −4.0; all at 4.34 Å, none at 5.64 Å and half at 8.45 Å, −3.4; none at 4.34 Å, all at 5.64 Å and none at 8.45 Å, −1.3; parallel, 0. With the full k-points, and relaxed only where that promised a gain, this state lies 4.1 meV per Gd below parallel spins. This order promised next to none, so its structure is the one to which the parallel start relaxed. The list leaves out further states, from −1.3 up.", "Band gap (PBE): 1.43 eV, direct. That is in the zone of the magnetic cell, which is twice as large as the crystal's primitive cell and folds its bands."]}, "run_times": {"this_calculation": ["PBE single point, 15 runs (spin-polarised): from 9 s (12 atoms, 20 k-points, light settings) to 30 s (12 atoms, 144 k-points) on 4 vCPUs (AMD EPYC), summing to 4.0 min.", "PBE single point (24 atoms, 72 k-points, spin-polarised): 25 s on 16 vCPUs (AMD EPYC).", "PBE relaxation (12 atoms, 24 k-points, spin-polarised, 5 steps): 23 s on 4 vCPUs (AMD EPYC).", "PBE single point with band energies, 2 runs (24 atoms, 72 k-points, spin-polarised): 64 s (bands at 41 k-points) and 80 s (bands at 62 k-points) on 16 vCPUs (AMD EPYC).", "Together these used 63 vCPU-minutes."]}}